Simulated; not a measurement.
{"formula": "BaTe3", "space_group": "P-42_1m", "property": "electronic permittivity and Born charges", "method": {"name": "HSE06 perturbation theory, with the ions held, on the structure from r²SCAN+rVV10", "program": "dft", "known_error": "In our tests of HSE06 on 19 crystals without moments, the electronic permittivity was typically 2% from the measured one, and at worst 35% too low."}, "notes": ["The indices and the reflectance, at normal incidence, hold well below the gap and above the vibrations, and the polarisability is by Clausius and Mossotti's relation. A single permittivity is a mean over directions, and the single index and the reflectance follow from the mean electronic permittivity. The principal indices are listed lowest first, and the birefringence is their spread.", "Tensors have x along a and y in the plane of a and b, and a Born tensor is that of the atom at its site's listed position, with a row for each direction of the field. An element's sites are numbered in the structure's order.", "The structure's stability wasn't tested in HSE06.", "The values leave out spin–orbit coupling.", "The remaining notes are on the crystal's structure and ground state.", "Without spin–orbit coupling, a narrow gap in r²SCAN+rVV10 of a compound of Sb, Te, Hg or Tl can be too wide as well as too narrow."], "caution": "Some of these results are doubtful; see the notes after them.", "values": {"electronic_permittivity": 10.4, "refractive_index": 3.23, "principal_refractive_indices": [3.146, 3.146, 3.394], "birefringence": 0.248, "reflectance_below_the_gap": 0.278, "electronic_polarisability_Å3_per_formula_unit": 25.4, "electronic_permittivity_tensor": [[9.9, 0, 0], [0, 9.9, 0], [0, 0, 11.5]], "born_charges_e": [{"site": "Ba", "mean": 3.16, "tensor": [[3.27, 0.77, 0], [-0.77, 3.27, 0], [0, 0, 2.94]]}, {"site": "Te1", "mean": 0.61, "tensor": [[-0.56, 1.62, 0], [1.62, -0.56, 0], [0, 0, 2.93]]}, {"site": "Te2", "mean": -1.88, "tensor": [[-1.35, 0.4, 0.37], [0.4, -1.35, 0.37], [0.07, 0.07, -2.94]]}]}, "structure": {"cell": {"a": 7.967, "c": 4.415}, "sites": [["Ba", "2a", 0, 0, 0], ["Te", "2c", 0, 0.5, 0.1175], ["Te", "4e", 0.2001, 0.7001, 0.4961]], "relaxed_in": "r²SCAN+rVV10", "starting_structure": "a calculated one from the Materials Project"}, "ground_state": {"method": "r²SCAN+rVV10", "program": "dft", "energy_above_hull_meV_per_atom": 0, "magnetic_order": "none"}, "notes_on_the_results": {"notes": ["Where the gap without exact exchange is narrow or closed, as it is here, HSE06's electronic permittivity can be far off."]}, "run_times": {"this_property": ["HSE06 single point (8 atoms, 45 k-points): 17 s on 16 vCPUs (AMD EPYC).", "HSE06 DFPT permittivity and Born charges with their ground state (8 atoms, 45 k-points, 360-point k-mesh for the field's response in a reduced basis, 12-point k-mesh for the exact exchange in that response): 18 min on 32 vCPUs (AMD EPYC).", "Together these used 9.8 vCPU-hours."]}}